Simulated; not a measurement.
{"formula": "Ba3In11", "space_group": "Immm", "property": "Bader charges", "method": {"name": "r²SCAN, with Bader's analysis of the density", "program": "our DFT code", "known_error": "In our tests on over 100 crystals, our DFT code's and VASP's mean charges of an element differed by 0.01 e in the median, and by about 0.3 e at most, in perchlorates, where our DFT code's match a calculation with all the electrons."}, "notes": ["Sites are numbered by element in the order of the structure's list, and are given only where an element's atoms differ by 0.05 e or more.", "A Bader charge is not an oxidation state: in a salt it's usually smaller, and in an alloy it also counts how the atoms share the space.", "Our own script averages the atoms' charges, and gives any maximum of the density on a bond between two like atoms of a non-metal or metalloid to those atoms.", "Electrons between the atoms, as in an electride, count as an atom's unless the density has a maximum there."], "structure": {"cell": {"a": 5.013, "b": 11.308, "c": 14.87}, "sites": [["Ba", "2a", 0, 0, 0], ["Ba", "4i", 0, 0, 0.3156], ["In", "2d", 0.5, 0, 0.5], ["In", "4h", 0, 0.2062, 0.5], ["In", "8l", 0, 0.2747, 0.149], ["In", "8l", 0, 0.3706, 0.3393]], "relaxed_in": "r²SCAN", "starting_structure": "a calculated one from the Alexandria database"}, "values": {"mean_charges_e": {"Ba": 1.2, "In": -0.33}, "charges_of_unlike_sites_e": {"In1": -0.19, "In2": -0.24, "In3": -0.31, "In4": -0.42}, "mean_basin_volumes_Å3": {"Ba": 29.0, "In": 30.4}}, "ground_state": {"method": "r²SCAN", "program": "our DFT code", "energy_above_hull_meV_per_atom": 43, "magnetic_order": "none"}, "run_times": {"this_property": ["Our DFT code, r²SCAN single point with Bader charges (14 atoms, 288 k-points): 21 s on 16 vCPUs (AMD EPYC)."]}}